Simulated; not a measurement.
{"material": "amorphous SiO₂/largely crystalline HfO₂ with an oxide layer of 75% Nb and 25% Sn", "family": "dipole layers between amorphous silica and largely crystalline hafnia", "design": {"dopant": "Nb", "codopant": "Sn", "share": 25}, "added_cations_1e14_per_cm2": {"Nb": 5.44, "Sn": 1.81}, "method": "Learned potentials made this structure. NEP89 quenched the two films, and PET-MAD relaxed them, and then, with every mass set to 25 u, melted the middle of the stack at 5000 K, held it at 3200 K for 4.5 ps, cooled it to 1400 K in 9 ps and then to 100 K, and relaxed it. r²SCAN at 500 eV (PAW, Γ point, dipole correction) then relaxed it for up to 12 steps, towards 0.12 eV/Å. Atoms tagged 0 stayed where the potentials put them, and those tagged 2 moved as one body. The undoped stacks' and crystalline oxides' values were calculated beforehand in the DFT code, with the same PAW files. A threshold shift is the vacuum step of a blank, which is the same stack with a layer of HfO₂, less this stack's.", "check_against_measurements": "This method missed its check: for six elements, differences between mean shifts were 0.32 V off, where 0.25 was allowed and predicting no change gives 0.44. That supports a large change's direction, and not its size. The other quantities are unchecked. No measured shift was compared for Nb. No measured shift was compared for Sn.", "limits": "There is no silicon channel, gate metal or fixed charge, and the layer was put at the interface by hand. The potentials have no explicit long-range electrostatics. PET-MAD's energies favour large dipoles more than r²SCAN's do, so it probably exaggerates differences between layers. The slab's free faces can set its gap. The melt's height is fixed by an assumed volume for each oxide, which the added thickness mostly repeats.", "note": "This is one small glass. Its step scatters from glass to glass by 0.6 to 1.2 V, depending on the layer, so only the mean of many is a prediction. A state's shares are as the DFT code divides it among the atoms, and another division would give other shares.", "zero_of_the_shifts": "The blank only adds HfO₂ to HfO₂, which should shift nothing, yet its vacuum step lies 0.26 ± 0.05 V from that of the stack with no layer, for an unknown cause. So the zero of these shifts is unsure by about that much, and those from the blank were mostly more negative than the measured ones. This layer's mean shift is negative from the blank and positive from the stack with no layer, so the calculation doesn't show which way it moves a threshold.", "threshold_shift_of_all_cells_V": {"mean": -0.261, "standard_error": 0.077, "cells": 123, "mean_from_the_stack_with_no_layer": 0.012}, "r2SCAN": {"vacuum_step_hafnia_less_silica_eV": -1.648, "slab_gap_eV": 3.39, "highest_filled_state_shares": {"O": 0.94, "Si": 0.0, "Hf": 0.06, "Nb": 0.0, "Sn": 0.0}, "lowest_empty_state_shares": {"O": 0.34, "Si": 0.01, "Hf": 0.04, "Nb": 0.57, "Sn": 0.04}, "threshold_shift_V": 0.077, "largest_force_left_eV_per_angstrom": 0.284, "dopants": {"Nb": {"effective_coordination_number": 4.8, "oxygen_bond_angstrom": 1.918, "share_of_its_oxygens_on_Si": 0.12, "share_of_its_oxygens_on_Hf": 0.56}, "Sn": {"effective_coordination_number": 4.76, "oxygen_bond_angstrom": 2.0, "share_of_its_oxygens_on_Si": 0.1, "share_of_its_oxygens_on_Hf": 0.4}}, "Si_O_Si_bridges": 44, "oxygens_on_one_Si": 8, "O_O_bonds": 0}, "structure_from_the_learned_potentials": {"cell_angstrom": [10.5, 10.5, 30.0], "elements": "O Si Si O O Si Si O O Si O O O O O O Si Si O O O O O Si O O O O O Si O O Si Si Si O O O O O Si O Si O O Si O Si O O O O O O Si Si Si O Si O Si O O O O O Si Si Si O O O O O O O Hf O O Hf Hf O Hf O Hf O O Hf O O O Hf O O Hf O Hf O O Hf O O O O Hf O O O Hf Hf O O O Hf O Hf O Hf O O O Hf O Hf O Hf O O O Hf O O Hf O O Hf O Hf O O O Hf O O Nb Nb O O O O O O Sn O O O O O Nb Nb O Nb Sn O O O Nb O O O O", "tags": "011101101001001000001100111100000101100011010011010001100011010011011000122121121211212112122221111211222212211222212111211221121211122122112122111111111111111111111111111", "positions_angstrom": [[3.617, 1.126, 7.57], [0.231, 2.794, 10.868], [8.849, 1.282, 12.167], [8.341, 0.881, 10.64], [2.63, 7.328, 5.743], [7.069, 5.758, 11.982], [2.913, 1.769, 11.566], [6.095, 4.151, 5.98], [6.016, 9.001, 15.187], [1.507, 3.139, 6.366], [9.418, 0.23, 6.197], [1.786, 8.18, 10.159], [2.141, 4.634, 6.127], [0.182, 6.115, 6.189], [5.834, 3.153, 10.443], [10.441, 2.784, 6.034], [6.279, 2.517, 6.17], [1.749, 6.162, 6.519], [7.219, 9.412, 7.048], [8.988, 1.961, 8.12], [2.728, 0.245, 12.113], [10.198, 8.372, 11.908], [2.459, 2.173, 5.469], [8.832, 9.543, 7.15], [4.036, 4.949, 12.093], [4.291, 8.581, 11.189], [0.4, 6.091, 10.906], [1.937, 7.096, 12.603], [9.32, 8.074, 6.753], [2.61, 7.685, 8.839], [4.846, 8.746, 6.51], [6.202, 2.205, 7.769], [6.778, 5.261, 6.97], [9.457, 9.124, 13.14], [9.443, 6.507, 7.125], [0.224, 1.415, 9.983], [7.562, 1.421, 13.122], [1.699, 2.822, 7.961], [9.465, 6.393, 8.756], [7.808, 2.2, 5.718], [0.961, 7.494, 11.402], [5.998, 6.588, 11.048], [3.26, 8.761, 6.286], [10.21, 3.97, 9.873], [5.09, 1.649, 5.454], [9.194, 1.832, 6.495], [3.11, 1.51, 9.993], [3.814, 9.578, 12.394], [9.324, 9.931, 8.648], [8.354, 5.53, 11.042], [3.969, 6.852, 9.152], [2.619, 8.9, 7.764], [6.53, 4.688, 8.47], [7.797, 9.277, 13.063], [5.094, 3.725, 11.807], [3.077, 2.262, 8.597], [6.088, 8.315, 7.416], [6.265, 6.781, 6.926], [9.671, 5.489, 10.1], [1.67, 2.821, 11.629], [3.602, 1.123, 5.939], [4.214, 2.431, 12.289], [8.343, 5.433, 6.626], [1.749, 6.509, 8.127], [9.848, 0.188, 12.852], [4.465, 6.887, 15.026], [5.746, 3.326, 8.847], [9.32, 0.904, 9.331], [5.089, 7.57, 10.159], [5.972, 8.356, 9.049], [3.092, 10.142, 5.436], [4.138, 3.494, 8.697], [1.236, 4.753, 18.735], [0.339, 7.895, 22.54], [0.387, 9.646, 24.495], [9.458, 2.6, 20.641], [1.753, 9.645, 23.02], [3.883, 7.669, 19.547], [4.264, 9.69, 20.684], [7.002, 2.638, 23.039], [0.007, 7.81, 20.394], [5.591, 0.893, 22.55], [6.497, 6.592, 15.171], [2.268, 4.831, 14.675], [9.594, 4.389, 24.131], [1.916, 2.864, 16.82], [8.446, 9.642, 24.56], [0.091, 4.352, 20.391], [6.82, 7.989, 18.928], [8.113, 4.388, 22.752], [3.846, 5.282, 20.122], [7.002, 6.139, 23.038], [3.189, 9.643, 24.555], [8.448, 6.142, 24.56], [1.753, 2.644, 23.018], [6.837, 0.849, 18.97], [5.596, 8.004, 20.505], [3.402, 0.47, 15.814], [6.598, 6.162, 20.819], [7.005, 9.64, 23.034], [1.613, 9.783, 20.786], [4.629, 2.702, 17.257], [5.632, 2.638, 24.511], [5.586, 4.388, 22.552], [1.752, 6.145, 23.02], [2.868, 7.895, 22.736], [9.322, 6.144, 20.656], [8.117, 7.89, 22.747], [9.592, 7.891, 24.13], [8.032, 9.675, 19.044], [9.359, 7.63, 18.638], [5.588, 7.884, 22.552], [8.447, 2.638, 24.564], [9.594, 0.892, 24.129], [5.633, 6.136, 24.511], [7.962, 6.086, 19.077], [0.337, 4.393, 22.539], [5.417, 4.181, 20.477], [9.138, 4.399, 18.873], [9.537, 9.633, 20.404], [0.389, 2.644, 24.496], [5.364, 0.939, 20.4], [1.515, 7.909, 19.031], [4.335, 4.392, 24.133], [5.632, 9.64, 24.501], [9.665, 7.712, 16.448], [1.392, 6.13, 20.891], [2.87, 0.892, 22.734], [7.774, 6.717, 16.663], [4.335, 7.891, 24.133], [6.624, 4.372, 18.88], [6.799, 9.639, 20.913], [0.314, 1.019, 20.369], [2.866, 4.397, 22.736], [0.388, 6.142, 24.497], [8.045, 2.664, 19.155], [0.341, 0.898, 22.538], [4.337, 0.891, 24.131], [6.828, 2.6, 20.891], [1.419, 2.649, 20.839], [8.119, 0.891, 22.744], [3.228, 6.023, 13.559], [3.19, 2.643, 24.547], [3.19, 6.145, 24.552], [6.191, 2.93, 16.216], [3.095, 1.508, 17.27], [3.371, 8.808, 13.737], [9.466, 1.065, 18.703], [8.659, 9.655, 17.088], [4.312, 2.576, 20.42], [6.143, 4.619, 15.406], [9.642, 8.381, 14.541], [4.015, 8.936, 15.603], [3.034, 5.893, 17.36], [4.005, 0.568, 18.745], [0.675, 9.063, 16.64], [10.372, 1.214, 15.675], [0.079, 6.0, 16.311], [6.592, 10.461, 13.91], [2.931, 9.418, 19.248], [3.426, 8.872, 17.438], [10.364, 0.193, 17.051], [1.569, 4.795, 16.535], [6.079, 1.387, 15.173], [7.747, 2.695, 17.065], [5.195, 10.39, 12.755], [2.577, 6.167, 19.143], [7.3, 6.548, 13.382], [6.436, 4.337, 12.501], [9.621, 2.693, 12.048], [1.53, 0.545, 18.399]]}, "structure_after_r2SCAN": {"cell_angstrom": [10.5, 10.5, 30.0], "elements": "O Si Si O O Si Si O O Si O O O O O O Si Si O O O O O Si O O O O O Si O O Si Si Si O O O O O Si O Si O O Si O Si O O O O O O Si Si Si O Si O Si O O O O O Si Si Si O O O O O O O Hf O O Hf Hf O Hf O Hf O O Hf O O O Hf O O Hf O Hf O O Hf O O O O Hf O O O Hf Hf O O O Hf O Hf O Hf O O O Hf O Hf O Hf O O O Hf O O Hf O O Hf O Hf O O O Hf O O Nb Nb O O O O O O Sn O O O O O Nb Nb O Nb Sn O O O Nb O O O O", "tags": "011101101001001000001100111100000101100011010011010001100011010011011000122121121211212112122221111211222212211222212111211221121211122122112122111111111111111111111111111", "positions_angstrom": [[3.617, 1.126, 7.57], [0.289, 2.786, 10.821], [8.925, 1.29, 12.119], [8.367, 0.894, 10.618], [2.63, 7.328, 5.743], [7.139, 5.751, 11.927], [2.967, 1.775, 11.57], [6.095, 4.151, 5.98], [6.353, 8.976, 15.222], [1.507, 3.139, 6.366], [9.418, 0.23, 6.197], [1.812, 8.171, 10.162], [2.141, 4.634, 6.127], [0.182, 6.115, 6.189], [5.881, 3.15, 10.436], [10.441, 2.784, 6.034], [6.279, 2.517, 6.17], [1.749, 6.162, 6.519], [7.219, 9.412, 7.048], [8.988, 1.961, 8.12], [2.838, 0.255, 12.158], [10.166, 8.365, 11.746], [2.459, 2.173, 5.469], [8.832, 9.543, 7.15], [4.061, 5.023, 11.868], [4.362, 8.631, 11.155], [0.42, 6.051, 10.885], [1.902, 7.09, 12.596], [9.32, 8.074, 6.753], [2.61, 7.685, 8.839], [4.846, 8.746, 6.51], [6.202, 2.205, 7.769], [6.778, 5.261, 6.97], [9.532, 9.126, 13.025], [9.443, 6.507, 7.125], [0.261, 1.393, 9.954], [7.659, 1.46, 13.086], [1.699, 2.822, 7.961], [9.465, 6.393, 8.756], [7.808, 2.2, 5.718], [0.959, 7.47, 11.368], [6.06, 6.644, 11.062], [3.26, 8.761, 6.286], [10.281, 3.947, 9.806], [5.09, 1.649, 5.454], [9.194, 1.832, 6.495], [3.144, 1.5, 9.994], [3.936, 9.595, 12.391], [9.324, 9.931, 8.648], [8.362, 5.418, 10.95], [3.969, 6.852, 9.152], [2.619, 8.9, 7.764], [6.53, 4.688, 8.47], [7.893, 9.32, 13.091], [5.107, 3.77, 11.75], [3.077, 2.262, 8.597], [6.088, 8.315, 7.416], [6.265, 6.781, 6.926], [9.707, 5.447, 10.057], [1.713, 2.809, 11.604], [3.602, 1.123, 5.939], [4.247, 2.487, 12.282], [8.343, 5.433, 6.626], [1.749, 6.509, 8.127], [9.946, 0.189, 12.763], [4.856, 6.842, 14.848], [5.746, 3.326, 8.847], [9.342, 0.903, 9.316], [5.108, 7.566, 10.146], [5.972, 8.356, 9.049], [3.092, 10.142, 5.436], [4.138, 3.494, 8.697], [1.8, 4.654, 18.485], [1.026, 7.764, 22.256], [1.075, 9.516, 24.211], [10.117, 2.466, 20.372], [2.441, 9.514, 22.736], [4.486, 7.537, 19.376], [4.949, 9.554, 20.461], [7.69, 2.507, 22.755], [0.614, 7.679, 20.142], [6.278, 0.762, 22.266], [6.887, 6.593, 15.097], [2.714, 4.859, 14.489], [10.281, 4.258, 23.847], [2.408, 2.744, 16.574], [9.133, 9.512, 24.276], [0.688, 4.241, 20.138], [7.392, 7.916, 18.624], [8.801, 4.257, 22.468], [4.484, 5.144, 19.878], [7.69, 6.008, 22.754], [3.876, 9.512, 24.271], [9.135, 6.011, 24.276], [2.44, 2.513, 22.734], [7.45, 0.728, 18.676], [6.249, 7.873, 20.228], [3.882, 0.352, 15.654], [7.248, 5.994, 20.452], [7.693, 9.509, 22.75], [2.272, 9.674, 20.544], [5.095, 2.67, 17.242], [6.32, 2.507, 24.227], [6.274, 4.257, 22.268], [2.439, 6.014, 22.736], [3.556, 7.764, 22.452], [9.954, 6.024, 20.357], [8.804, 7.759, 22.463], [10.28, 7.76, 23.846], [8.671, 9.549, 18.785], [9.919, 7.565, 18.392], [6.275, 7.753, 22.268], [9.134, 2.507, 24.28], [10.282, 0.761, 23.845], [6.32, 6.006, 24.227], [8.559, 5.969, 18.714], [1.024, 4.263, 22.255], [6.06, 4.038, 20.168], [9.696, 4.279, 18.633], [10.194, 9.519, 20.144], [1.077, 2.513, 24.212], [6.007, 0.809, 20.135], [2.112, 7.775, 18.81], [5.023, 4.261, 23.848], [6.319, 9.51, 24.217], [10.186, 7.63, 16.206], [2.031, 5.981, 20.627], [3.558, 0.762, 22.45], [8.306, 6.591, 16.52], [5.023, 7.76, 23.848], [7.126, 4.152, 18.404], [7.477, 9.508, 20.638], [0.974, 0.904, 20.093], [3.554, 4.266, 22.452], [1.076, 6.011, 24.213], [8.721, 2.486, 18.872], [1.029, 0.767, 22.254], [5.024, 0.76, 23.847], [7.501, 2.503, 20.592], [2.08, 2.519, 20.551], [8.806, 0.76, 22.46], [3.447, 6.182, 13.365], [3.877, 2.513, 24.263], [3.877, 6.014, 24.268], [6.772, 3.023, 16.345], [3.646, 1.459, 17.092], [3.532, 8.632, 13.643], [10.098, 0.928, 18.437], [9.273, 9.571, 16.823], [4.961, 2.444, 20.232], [6.645, 4.626, 15.418], [9.874, 8.306, 14.356], [4.352, 8.825, 15.44], [3.622, 5.715, 17.149], [4.572, 0.448, 18.554], [1.269, 8.916, 16.305], [11.019, 1.072, 15.379], [0.606, 5.917, 16.148], [6.751, 10.554, 13.986], [3.567, 9.3, 19.059], [3.952, 8.706, 17.294], [10.999, 0.07, 16.761], [2.079, 4.683, 16.352], [6.476, 1.458, 15.306], [8.476, 2.591, 16.803], [5.268, 10.392, 12.91], [3.202, 6.049, 18.924], [7.567, 6.528, 13.284], [6.41, 4.402, 12.504], [9.684, 2.705, 12.003], [2.122, 0.426, 18.16]]}, "run_times": ["melt and quench of 2 cells with the learned potential PET-MAD, 64 runs (171 atoms): 3,361 to 6,929 s each on 4 vCPUs (AMD EPYC, Intel Xeon).", "r²SCAN relaxation, 128 runs (171 atoms): 155 to 892 s each on 16 vCPUs (AMD EPYC, Intel Xeon).", "HSE06 single point, 4 runs (171 atoms): 633 to 824 s each on 16 vCPUs (AMD EPYC, Intel Xeon)."]}